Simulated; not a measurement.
{"material": "amorphous BInO₃ on 4H-SiC", "family": "amorphous insulators on GaN and silicon carbide", "design": {"channel": "4H-SiC", "host": "B", "guest": "In", "share": 0.5, "nitrogen": 0}, "what": "one cell of amorphous BInO₃", "formula": "In25B25O75", "method": "Quenched from the melt with the learned potential PET-MAD, which also gave the vibrations, and relaxed with its cell in r²SCAN (our DFT code). The gap with vibrations is from one snapshot, so its difference from the gap at rest is noisy. A gap is at Γ. It passes over one filled level for every 20 anions, and up to as many empty ones that are spread over fewer than ten atoms. The optical permittivity is from r²SCAN in VASP.", "check_against_measurements": {"summary": "Barriers for holes were compared with 18 photoemission values from three groups, mostly of simple oxides on GaN. A change of insulator within one group's values was 0.63 eV off, against 1.03 eV for predicting no change, but among the metal oxides alone it was hardly better than predicting no change. Barriers for electrons failed the same check (1.6 eV off, no better than no change), and oxynitrides, the interface's own dipole and the other properties are unchecked.", "properties": {"barrier for holes": {"bar": "missed, with an error in a change of 0.63 eV, where 0.5 was allowed and predicting no change gives 1.03", "least_change_taken_as_resolved": "0.65 eV"}}, "failed": {"barrier for electrons": "an error in a change of 1.63 eV, against a bar of 0.50 and 1.60 for predicting no change"}}, "known_limit": "Against 12 measured cases on GaN and SiC, ten of this method's conduction edges were within about 0.8 eV, as often high as low. MgO's was about 3 eV too low, and that of an oxide of Al and Ti 1.5 eV too high. So a change in the barrier for electrons between insulators was no better than predicting none.", "caveats": ["By our own rule, a cell is partly crystallised if its cations' strongest Bragg peak is over half a perfect crystal's. Glassy ones have 0.15 to 0.4 of it, and some lie between.", "The hybrid's gaps of these glasses can miss those of real films by about 2 eV either way. Silica's is 9.9 eV against a measured 8.9 (Afanas'ev and Stesmans, 2000), and MgO's barriers on GaN are 2.3 eV for holes and 0.1 for electrons, against a measured 1.2 and 2.8 (Supardan and colleagues, 2019)."], "quench_ps": 15.0, "partly_crystallised": false, "density_g_cm3": 4.788, "optical_permittivity_zz": 3.176, "gap_ev": {"r2scan": 2.43, "hse06": 3.541, "dielectric_dependent_pbe0": 4.928, "dielectric_dependent_pbe0_with_vibrations": 4.686}, "cations": {"B": {"anions_around": 3.16, "median_bond_angstrom": 1.385}, "In": {"anions_around": 5.6, "median_bond_angstrom": 2.16}}, "largest_force_left_ev_angstrom": 0.049, "structure_from_learned_potential": {"lattice_angstrom": [[11.53, 0.0, 0.0], [0.0, 11.53, 0.0], [0.0, 0.0, 11.53]], "sites_fractional": [["O", 0.3657, 0.7154, 0.9001], ["O", 0.4362, 0.7767, 0.323], ["O", 0.3275, 0.4747, 0.7798], ["O", 0.4419, 0.2546, 0.3341], ["B", 0.191, 0.4258, 0.5049], ["O", 0.7332, 0.1347, 0.6107], ["B", 0.4695, 0.6976, 0.8462], ["O", 0.9788, 0.7487, 0.4611], ["B", 0.7082, 0.3176, 0.1022], ["O", 0.24, 0.9808, 0.7603], ["O", 0.3725, 0.1574, 0.0304], ["O", 0.1819, 0.9226, 0.214], ["In", 0.7889, 0.6787, 0.487], ["O", 0.6281, 0.0572, 0.2313], ["B", 0.2958, 0.8014, 0.9395], ["O", 0.7494, 0.3097, 0.2157], ["B", 0.5681, 0.4771, 0.5499], ["B", 0.791, 0.1247, 0.8547], ["B", 0.9608, 0.1641, 0.2237], ["B", 0.9962, 0.4802, 0.5431], ["In", 0.0841, 0.8901, 0.8088], ["In", 0.3271, 0.1767, 0.2186], ["In", 0.8317, 0.0671, 0.4203], ["In", 0.3104, 0.3119, 0.7211], ["O", 0.578, 0.7305, 0.8767], ["B", 0.036, 0.0355, 0.585], ["In", 0.0942, 0.6925, 0.0875], ["O", 0.0632, 0.9385, 0.494], ["B", 0.3433, 0.7248, 0.3736], ["O", 0.7794, 0.3369, 0.6376], ["O", 0.5292, 0.1099, 0.6109], ["B", 0.6332, 0.083, 0.5665], ["O", 0.5686, 0.8767, 0.1598], ["O", 0.643, 0.9179, 0.7222], ["In", 0.795, 0.3566, 0.8205], ["O", 0.7553, 0.2516, 0.4434], ["In", 0.5445, 0.9188, 0.3646], ["B", 0.5431, 0.5544, 0.1411], ["O", 0.3946, 0.9912, 0.5044], ["O", 0.1782, 0.7898, 0.9374], ["O", 0.5394, 0.4586, 0.4404], ["O", 0.0221, 0.5536, 0.997], ["In", 0.1296, 0.6602, 0.4084], ["In", 0.0447, 0.9853, 0.1248], ["O", 0.6516, 0.026, 0.4632], ["O", 0.1162, 0.5225, 0.5309], ["O", 0.1492, 0.3787, 0.0131], ["O", 0.0976, 0.0312, 0.9507], ["O", 0.8663, 0.668, 0.1657], ["O", 0.2713, 0.7147, 0.1378], ["O", 0.2008, 0.1857, 0.7988], ["B", 0.419, 0.0723, 0.5846], ["In", 0.3968, 0.4382, 0.3319], ["O", 0.6232, 0.4375, 0.8111], ["O", 0.9736, 0.834, 0.0602], ["O", 0.4757, 0.2913, 0.8033], ["O", 0.9218, 0.4739, 0.1938], ["O", 0.8871, 0.1925, 0.83], ["O", 0.9842, 0.9857, 0.6884], ["In", 0.094, 0.2331, 0.454], ["O", 0.0041, 0.1658, 0.1118], ["In", 0.9419, 0.6383, 0.7542], ["B", 0.5973, 0.9929, 0.1365], ["In", 0.6663, 0.6129, 0.7528], ["O", 0.6901, 0.1876, 0.8569], ["In", 0.2766, 0.0572, 0.923], ["O", 0.7695, 0.3648, 0.0138], ["O", 0.2851, 0.3489, 0.1714], ["B", 0.9233, 0.5879, 0.2469], ["O", 0.1475, 0.0899, 0.6036], ["O", 0.047, 0.6319, 0.2544], ["O", 0.8137, 0.5507, 0.8546], ["O", 0.9791, 0.3786, 0.486], ["O", 0.1048, 0.5663, 0.7771], ["O", 0.7965, 0.7267, 0.6684], ["O", 0.9139, 0.0555, 0.256], ["In", 0.5356, 0.1959, 0.9491], ["O", 0.2666, 0.5285, 0.0758], ["B", 0.885, 0.822, 0.9784], ["B", 0.0564, 0.4445, 0.9658], ["B", 0.5404, 0.3799, 0.7512], ["In", 0.237, 0.9726, 0.3976], ["O", 0.6879, 0.7863, 0.363], ["O", 0.6473, 0.5632, 0.5793], ["O", 0.5231, 0.4611, 0.2045], ["B", 0.9711, 0.8617, 0.4856], ["In", 0.86, 0.3858, 0.3427], ["O", 0.5135, 0.4052, 0.6368], ["B", 0.2361, 0.4137, 0.0896], ["O", 0.6516, 0.5936, 0.1069], ["O", 0.3384, 0.1308, 0.6543], ["B", 0.2262, 0.0869, 0.6968], ["O", 0.0896, 0.75, 0.6919], ["O", 0.394, 0.0091, 0.2722], ["O", 0.9734, 0.2465, 0.3047], ["B", 0.3483, 0.5782, 0.7365], ["In", 0.707, 0.75, 0.1871], ["O", 0.9193, 0.8057, 0.864], ["B", 0.7581, 0.249, 0.5693], ["O", 0.1952, 0.3392, 0.5857], ["O", 0.2723, 0.6533, 0.6855], ["In", 0.8281, 0.5339, 0.0437], ["O", 0.4631, 0.6267, 0.7503], ["O", 0.3502, 0.8997, 0.9843], ["In", 0.3615, 0.8692, 0.1675], ["O", 0.4514, 0.6288, 0.1096], ["In", 0.0414, 0.2053, 0.921], ["O", 0.6005, 0.27, 0.0934], ["O", 0.1972, 0.1388, 0.344], ["O", 0.2286, 0.4072, 0.3978], ["B", 0.1572, 0.6532, 0.7202], ["O", 0.3165, 0.6103, 0.367], ["O", 0.9879, 0.3769, 0.8973], ["In", 0.6494, 0.9044, 0.8985], ["B", 0.3349, 0.6181, 0.1104], ["O", 0.2546, 0.7919, 0.4217], ["O", 0.9669, 0.1227, 0.526], ["O", 0.7715, 0.8205, 0.0136], ["In", 0.8164, 0.9142, 0.6945], ["O", 0.9176, 0.5447, 0.5956], ["O", 0.8587, 0.9037, 0.5044], ["O", 0.5893, 0.026, 0.0218], ["O", 0.8603, 0.5712, 0.3592], ["O", 0.8041, 0.0098, 0.8724], ["In", 0.6058, 0.2354, 0.2882]]}, "structure_after_r2scan": {"lattice_angstrom": [[11.532, 0.079, 0.164], [0.079, 11.783, 0.201], [0.164, 0.201, 11.085]], "sites_fractional": [["O", 0.3643, 0.7271, 0.8858], ["O", 0.4467, 0.7772, 0.3356], ["O", 0.3363, 0.4742, 0.776], ["O", 0.4445, 0.2529, 0.3404], ["B", 0.1902, 0.4274, 0.5009], ["O", 0.7393, 0.12, 0.6292], ["B", 0.4689, 0.7096, 0.8308], ["O", 0.9889, 0.7534, 0.4501], ["B", 0.6918, 0.3142, 0.1141], ["O", 0.2459, 0.9863, 0.7584], ["O", 0.3647, 0.1589, 0.0286], ["O", 0.1844, 0.9282, 0.2204], ["In", 0.7942, 0.6838, 0.4849], ["O", 0.63, 0.0375, 0.232], ["B", 0.2968, 0.8069, 0.9385], ["O", 0.7329, 0.309, 0.2301], ["B", 0.5779, 0.4844, 0.5366], ["B", 0.7866, 0.1236, 0.8513], ["B", 0.967, 0.1682, 0.2237], ["B", 0.9937, 0.4799, 0.5431], ["In", 0.0921, 0.8892, 0.8062], ["In", 0.3313, 0.1825, 0.2202], ["In", 0.8287, 0.0648, 0.4276], ["In", 0.3079, 0.3141, 0.7219], ["O", 0.5758, 0.7506, 0.8517], ["B", 0.039, 0.0355, 0.5823], ["In", 0.0888, 0.687, 0.081], ["O", 0.0694, 0.9389, 0.4926], ["B", 0.3504, 0.7256, 0.3847], ["O", 0.7691, 0.3239, 0.643], ["O", 0.5304, 0.1006, 0.6333], ["B", 0.6388, 0.0456, 0.6094], ["O", 0.563, 0.8706, 0.1472], ["O", 0.6508, 0.9411, 0.687], ["In", 0.7904, 0.3524, 0.8269], ["O", 0.7485, 0.2398, 0.452], ["In", 0.5466, 0.9181, 0.3804], ["B", 0.537, 0.563, 0.1264], ["O", 0.4012, 0.9913, 0.5152], ["O", 0.1793, 0.792, 0.9404], ["O", 0.5557, 0.4703, 0.4213], ["O", 0.015, 0.5552, 0.9874], ["In", 0.1384, 0.6618, 0.3977], ["In", 0.043, 0.9817, 0.1312], ["O", 0.6515, 0.025, 0.4737], ["O", 0.112, 0.5205, 0.5212], ["O", 0.1524, 0.3907, 0.0099], ["O", 0.0925, 0.0254, 0.9487], ["O", 0.86, 0.6607, 0.1646], ["O", 0.2628, 0.7194, 0.1477], ["O", 0.1963, 0.1875, 0.8004], ["B", 0.4251, 0.0735, 0.5936], ["In", 0.4087, 0.4344, 0.3253], ["O", 0.6184, 0.437, 0.81], ["O", 0.9683, 0.835, 0.0664], ["O", 0.4749, 0.2941, 0.796], ["O", 0.9156, 0.4689, 0.1968], ["O", 0.8853, 0.1884, 0.8374], ["O", 0.9893, 0.9859, 0.6917], ["In", 0.0924, 0.2374, 0.4544], ["O", 0.0215, 0.1678, 0.1118], ["In", 0.9464, 0.6344, 0.7607], ["B", 0.5916, 0.9848, 0.1325], ["In", 0.6674, 0.6069, 0.7509], ["O", 0.6882, 0.1888, 0.8609], ["In", 0.2712, 0.0565, 0.9285], ["O", 0.75, 0.3676, 0.0203], ["O", 0.2936, 0.3543, 0.1642], ["B", 0.9192, 0.5807, 0.2491], ["O", 0.1496, 0.091, 0.5972], ["O", 0.0437, 0.6207, 0.2516], ["O", 0.8097, 0.5462, 0.8547], ["O", 0.9749, 0.3786, 0.4913], ["O", 0.1113, 0.5624, 0.77], ["O", 0.7967, 0.7276, 0.6731], ["O", 0.9157, 0.0621, 0.2562], ["In", 0.5296, 0.2012, 0.9508], ["O", 0.2601, 0.5395, 0.0803], ["B", 0.8834, 0.8246, 0.9807], ["B", 0.0542, 0.4468, 0.9637], ["B", 0.5395, 0.384, 0.744], ["In", 0.2434, 0.9763, 0.4041], ["O", 0.6917, 0.7891, 0.3654], ["O", 0.654, 0.5677, 0.5704], ["O", 0.518, 0.4616, 0.176], ["B", 0.9808, 0.8623, 0.4801], ["In", 0.8481, 0.3809, 0.3519], ["O", 0.5187, 0.4133, 0.6247], ["B", 0.238, 0.4231, 0.0875], ["O", 0.645, 0.606, 0.0936], ["O", 0.3363, 0.1411, 0.6469], ["B", 0.2286, 0.0908, 0.6916], ["O", 0.0954, 0.7482, 0.6916], ["O", 0.3965, 0.0088, 0.2738], ["O", 0.9703, 0.2499, 0.3044], ["B", 0.3548, 0.5771, 0.731], ["In", 0.7022, 0.7493, 0.1854], ["O", 0.9227, 0.8067, 0.8625], ["B", 0.7507, 0.2319, 0.5825], ["O", 0.1882, 0.342, 0.5884], ["O", 0.2792, 0.651, 0.6751], ["In", 0.8182, 0.5282, 0.0476], ["O", 0.468, 0.6274, 0.7458], ["O", 0.3495, 0.9001, 0.9842], ["In", 0.3623, 0.8669, 0.1754], ["O", 0.444, 0.6402, 0.1084], ["In", 0.0407, 0.2051, 0.9199], ["O", 0.5938, 0.252, 0.1068], ["O", 0.1988, 0.1421, 0.345], ["O", 0.2387, 0.4116, 0.3932], ["B", 0.1635, 0.6511, 0.7137], ["O", 0.3245, 0.6138, 0.374], ["O", 0.985, 0.3756, 0.9024], ["In", 0.6407, 0.9108, 0.8917], ["B", 0.3275, 0.6262, 0.1161], ["O", 0.2583, 0.793, 0.4265], ["O", 0.9682, 0.1197, 0.5229], ["O", 0.7675, 0.8259, 0.0107], ["In", 0.8292, 0.9055, 0.6967], ["O", 0.917, 0.5433, 0.6026], ["O", 0.8675, 0.9005, 0.5036], ["O", 0.5793, 0.0284, 0.0157], ["O", 0.8585, 0.5657, 0.3664], ["O", 0.7931, 0.0075, 0.8609], ["In", 0.6087, 0.2022, 0.3122]]}, "run_times": ["r²SCAN and HSE06 on the channel's crystal in our DFT code (8 atoms): 8 s on 16 vCPUs (Intel Xeon).", "melt, quench and vibrations of the glass with PET-MAD, 6 runs (125 atoms): 1,385 to 3,505 s each on 4 vCPUs (AMD EPYC, Intel Xeon).", "r²SCAN relaxation of the glass in our DFT code, 6 runs (125 atoms): 205 to 581 s each on 16 vCPUs (AMD EPYC, Intel Xeon).", "levels of the glass in our DFT code, once with HSE06 and twice with dielectric-dependent PBE0, 6 runs (125 atoms): 385 to 1,865 s each on 16 vCPUs (AMD EPYC, Intel Xeon).", "melt and quench of the insulator on the channel with PET-MAD, 10 runs (295 atoms): 1,582 to 6,451 s each on 16 vCPUs (AMD EPYC).", "r²SCAN relaxation of the stack in our DFT code, 10 runs (391 atoms): 190 to 1,084 s each on 16 vCPUs (AMD EPYC, Intel Xeon)."]}